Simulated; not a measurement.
{"formula": "K3CeU2Se6", "space_group": "C2/m", "property": "band gap", "method": {"name": "HSE06, without phonons or spin–orbit coupling", "program": "dft", "known_error": "We have no test on such magnets, and in our tests on four magnetic dioxides of actinides HSE06 missed the measured gap by 0.3 eV on average."}, "notes": ["HSE06 with spin–orbit coupling isn't set up here for magnets.", "Spin–orbit coupling, which is left out, splits a partly filled f shell, and may change this gap markedly.", "Coordinates of k are in the reciprocal axes of the conventional cell.", "The remaining notes are on the crystal's structure and ground state.", "r²SCAN leaves the 4f electron of trivalent Ce at the Fermi level, which can make an insulator a metal. A partly filled 4f shell has several states in r²SCAN, and a calculation can end in one that is up to 0.1 eV per atom above the lowest.", "A partly filled 5f shell has several states in r²SCAN, and a calculation can end in one that is up to 0.1 eV per atom above the lowest, with another gap and another ranking of the magnetic orders.", "The ground state's moments on uranium are the spins alone, without the orbital moments that spin–orbit coupling brings. The real moments on uranium, and their order, may be quite different, or they may vanish.", "r²SCAN puts the filled 5f levels of uranium too high and the empty ones too low, so the real gap may be much wider than r²SCAN's.", "The ground state's two gaps alone don't show whether spin–orbit coupling has inverted the bands.", "r²SCAN+rVV10 can choose the wrong magnetic order, or give one to a crystal that really has none."], "caution": "The crystal's structure or ground state is in some doubt; see the notes after the results.", "values": {"band_gap_eV": 1.02, "gap_type": "direct", "valence_top_at": "zone-boundary point k = (0.5, 0.5, −0.5)", "conduction_bottom_at": "zone-boundary point k = (0.5, 0.5, −0.5)", "least_direct_gap_eV": 1.02, "band_gap_with_spin_orbit_eV": null}, "structure": {"cell": {"a": 7.491, "b": 12.982, "c": 7.966, "beta": 108.29}, "sites": [["K", "2a", 0, 0, 0], ["K", "4g", 0, 0.3344, 0], ["Ce", "2d", 0, 0.5, 0.5], ["U", "4h", 0, 0.167, 0.5], ["Se", "4i", 0.2347, 0, 0.7135], ["Se", "8j", 0.2395, 0.3319, 0.7139]], "relaxed_in": "r²SCAN+rVV10", "starting_structure": "a calculated one from the Alexandria database"}, "ground_state": {"method": "r²SCAN+rVV10", "program": "dft", "energy_above_hull_meV_per_atom": 0, "band_gap_eV": 0.29, "band_gap_with_spin_orbit_eV": 0.16, "magnetic_order": "ferromagnetic", "kind_of_order_is_decided_in_this_method": false}, "notes_on_the_results": {"notes": ["Both edges belong to the majority spin.", "The valence bands are as high at the zone-boundary point k = (0, 1, 0), to within 0.01 eV.", "The remaining notes are on the crystal's structure and ground state.", "The magnetic order is undecided, since an order that lay near or below parallel spins in rougher runs has no final run on this structure.", "Relaxing the crystal in its magnetic order failed or led to another order, so its structure is not its own minimum."]}, "run_times": {"this_property": ["HSE06 single point with band energies, 2 runs (12 atoms, 3×3×3 k-mesh, bands at 9 k-points, spin-polarised): 15 to 53 min each on 16 vCPUs (Intel Xeon).", "PBEsol+U single point, with its SCF unconverged (12 atoms, 8 k-points, spin-polarised): 7.9 min on 4 vCPUs (Intel Xeon).", "PBEsol+U single point (12 atoms, 8 k-points, spin-polarised): 3.2 min on 16 vCPUs (Intel Xeon).", "PBEsol+U single point (12 atoms, 8 k-points, spin-polarised): 26 s on 4 vCPUs (Intel Xeon).", "PBEsol+U search for the lowest filling of the orbitals (12 atoms, 8 k-points, spin-polarised, light settings): 2.6 min on 4 vCPUs (Intel Xeon).", "Together these used 20 vCPU-hours."]}}